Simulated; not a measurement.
{"formula": "La4IrIn2", "space_group": "C2/m", "property": "Mössbauer parameters", "of": {"nucleus": "193Ir"}, "method": {"name": "r²SCAN", "program": "dft", "known_error": "These runs use's own PAW data, which differ from the ground state's."}, "notes": ["Spin–orbit coupling is left out, which can move the gradients at and beside Ir and In. In our tests it moved some heavy elements' by next to nothing, and Bi's in Bi₂Se₃ by over half."], "values": {"sites": {"Ir": {"isomer_shift_mm_per_s": 3.34, "quadrupole_splitting_mm_per_s": 5.55, "Vzz_1e21_V_per_m2": 35.8, "asymmetry": 0.17, "Vzz_axis": "towards a neighbouring La"}}}, "structure": {"cell": {"a": 12.053, "b": 4.766, "c": 8.964, "beta": 120.31}, "sites": [["La", "4i", 0.074, 0, 0.3465], ["La", "4i", 0.329, 0, 0.9381], ["Ir", "2a", 0, 0, 0], ["In", "4i", 0.3641, 0, 0.3459]], "relaxed_in": "r²SCAN", "starting_structure": "a calculated one from the Alexandria database"}, "ground_state": {"method": "r²SCAN", "program": "dft", "energy_above_hull_meV_per_atom": 34, "magnetic_order": "none"}, "notes_on_the_results": {"notes": ["The parameters are for atoms at rest. Velocities are for the γ ray of 73 keV. The splitting has the sign of eQVzz, for the ground level's tabulated quadrupole moment Q of +751 mb (Stone, IAEA, INDC(NDS)-0833, 2021).", "By Löwdin's projections in the DFT code, Ir's d orbitals hold 8.05 electrons, and dxy + dx²−y² − (dxz + dyz)/2 − dz² is +0.07, with z along the axis of Vzz. These counts move charge from anions to cations, so they compare only between sites with like neighbours, and to about 0.03 electron. A positive imbalance makes Vzz more positive, but uneven p orbitals, which aren't counted, often outweigh it.", "The isomer shift is against Ir metal, from the density at the nucleus by a straight line that is fitted to the measured shifts of 7 sites. So few sites make the known error itself unsure, and five of them are complex ions, which we calculated in salts of our own choice."]}, "run_times": {"this_property": ["r²SCAN single point with electric field gradients (7 atoms, 1,920 k-points): 45 s on 16 vCPUs (Intel Xeon).", "r²SCAN single point with electric field gradients on a coarser k-mesh as a check (7 atoms, 864 k-points): 84 s on 4 vCPUs (Intel Xeon).", "r²SCAN single point (7 atoms, 450 k-points): 17 s on 16 vCPUs (AMD EPYC).", "Together these used 22 vCPU-minutes."]}}